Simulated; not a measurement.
{"formula": "BaMnGe", "space_group": "P4/nmm", "property": "magnetic moments under pressure", "method": {"name": "r²SCAN, from cells of slightly less and more volume with the shape and atoms relaxed, at 0 K", "program": "dft", "known_error": "In our tests of r²SCAN on three strongly magnetic metals, the net moment's fall with pressure was within 12% of the measured one in two of them, but three times too small in YFe₂, and in 29 crystals whose d ln m/d ln V was 1 or more, another meta-GGA found no magnetic order in half, and typically differed by a factor of two in the rest."}, "notes": ["r²SCAN can give V, Cr or Mn moments that are too large, or that the real metal lacks, and may then make it far too soft. In one test, on ten metals in which a third or more of the atoms were of those elements and had at least 1 μB, three bulk moduli were 24 to 43% below the measured ones, and the rest within 18%.", "The remaining notes are on the crystal's structure and ground state.", "r²SCAN can give a metal moments that are too large, or that the real one lacks, and can choose the wrong order.", "r²SCAN's large moments on Mn made several metals' volumes over 5% too large in our tests."], "values": {"log_moment_slope_with_log_volume": 0.14, "hydrostatic_bulk_modulus_GPa": 28.3}, "structure": {"origin_choice": 2, "cell": {"a": 4.498, "c": 7.985}, "sites": [["Ba", "2c", 0.25, 0.25, 0.3258], ["Mn", "2a", 0.75, 0.25, 0], ["Ge", "2c", 0.25, 0.25, 0.817]], "relaxed_in": "r²SCAN", "starting_structure": "a measured one from the Crystallography Open Database"}, "ground_state": {"method": "r²SCAN", "program": "dft", "energy_above_hull_meV_per_atom": 0, "magnetic_order": "antiferromagnetic"}, "notes_on_the_results": {"notes": ["With 2% less and more volume (steps of 0.02 in ln V), and the shape and atoms relaxed, in the same magnetic order, the pressure changes by +0.62 and −0.51 GPa, which is a bulk modulus of 28.3 GPa. Each 1% of volume changes a by 0.16% and c by 0.67%.", "The integral of the spin density's size, which is 1.56 μB per atom, changes by −0.31% when squeezed and by +0.26% when stretched, so d ln m/d ln V is 0.14."]}, "run_times": {"this_property": ["r²SCAN relaxation in a fixed cell, 7 runs (12 atoms, 256 k-points, spin-polarised): from 13 s (1 step) to 28 s (4 steps) on 16 vCPUs (AMD EPYC), summing to 2.5 min."]}}